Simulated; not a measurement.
{"formula": "Cr4ZnGeN2", "space_group": "P-6m2", "property": "relaxed structure and formation energy", "method": {"name": "r²SCAN", "program": "dft", "known_error": "On magnetic metals in our tests, it missed measured formation enthalpies by 0.08 eV per atom and volumes by 2% on average. Its competing phases and elements may have used any of our builds. Put on one zero, their energies agreed within 0.13 meV per atom in nine of ten, but about one magnetic run in fifty ended in another state."}, "notes": ["A learned potential took the relaxation's first steps, and DFT finished it. No distortion of lower symmetry was looked for, except any that an order of spins or orbitals brings, so the crystal may be unstable against one.", "The hull is built from a list of measured and predicted phases of these elements, in the same method. Most of those were relaxed by a learned potential and then loosely by DFT, which in a few left the potential's cell as it was.", "In our tests the cohesive energies of 22 transition metals missed by 0.4 eV per atom on average, and a compound carries its elements' errors in proportion.", "The states at the Fermi level are averaged over about 0.1 eV.", "A label such as Cr1 counts that element's sites, in the structure's order.", "Our list of phases has no other structure of this formula, so none was compared.", "r²SCAN can give a metal moments that are too large, or that the real one lacks, and can choose the wrong order."], "values": {"formation_energy_eV_per_atom": -0.354, "energy_above_hull_meV_per_atom": 102, "cohesive_energy_eV_per_atom": 3.96, "band_gap_eV": 0.0, "states_at_fermi_level_per_eV_per_atom": 0.54, "unenhanced_sommerfeld_coefficient_mJ_per_K2_per_mol_of_atoms": 1.27, "density_g_per_cm3": 6.62, "volume_Å3_per_atom": 11.72, "magnetic_order": "antiferromagnetic", "kind_of_order_is_decided_in_this_method": true, "net_moment_μB_per_formula_unit": 0.0, "dimensions_of_bonding": 3, "is_polar": false, "nearest_neighbours_Å": {"Cr–N": 2.02, "Cr–Ge": 2.59, "Cr–Zn": 2.72}, "neighbours": {"Cr1": "3 N at 2.05 Å, 3 Ge at 2.59 Å and 9 Cr (3 at 2.85 and 6 at 2.90 Å)", "Cr2": "3 N at 2.02 Å, 3 Zn at 2.72 Å and 9 Cr (3 at 2.85 and 6 at 2.90 Å)", "Zn": "6 Cr at 2.72 Å and 6 Zn at 2.90 Å [anticuboctahedron]", "Ge": "6 Cr at 2.59 Å and 6 Ge at 2.90 Å [anticuboctahedron]", "N": "6 Cr (3 at 2.02 and 3 at 2.05 Å) [NCr₆ octahedron]"}, "lowest_mixture_of_other_formulas": [{"formula": "CrN", "space_group": "Fm-3m", "share_of_atoms": 0.5, "formation_energy_eV_per_atom": -0.862, "structure_is_from": "the Materials Project"}, {"formula": "Cr5Ge3", "space_group": "I4/mcm", "share_of_atoms": 0.3, "formation_energy_eV_per_atom": -0.012, "structure_is_from": "the Materials Project"}, {"formula": "CrZn2", "space_group": "P6_3/mmc", "share_of_atoms": 0.188, "formation_energy_eV_per_atom": -0.114, "structure_is_by_analogy": true}, {"formula": "Ge", "share_of_atoms": 0.013}], "energy_above_that_mixture_meV_per_atom": 102}, "structure": {"cell": {"a": 2.901, "c": 12.865}, "sites": [["Cr", "2g", 0, 0, 0.3465], ["Cr", "2h", "1/3", "2/3", 0.1671], ["Zn", "1a", 0, 0, 0], ["Ge", "1d", "1/3", "2/3", 0.5], ["N", "2i", "2/3", "1/3", 0.255]], "relaxed_in": "r²SCAN", "before_relaxation": {"source": "a calculated one from the Open Quantum Materials Database", "space_group": "P-6m2", "cell": {"a": 2.95, "c": 12.089}, "sites": [["Cr", "2g", 0, 0, 0.3387], ["Cr", "2h", "1/3", "2/3", 0.1747], ["Zn", "1a", 0, 0, 0], ["Ge", "1d", "1/3", "2/3", 0.5], ["N", "2i", "2/3", "1/3", 0.2515]]}}, "notes_on_the_results": {"notes": ["Through its 3 N, each Cr shares edges with 3 Cr, and corners with 9 Cr (Cr–N–Cr 90 to 179°). That count leaves out Zn and Ge.", "The formation energy is relative to antiferromagnetic bcc Cr, hcp Zn, diamond Ge and N₂ molecules.", "In its magnetic order, a distortion strains the crystal by up to 2.3% and shifts atoms by up to 0.10 Å, which is averaged out in the structure that is given. Before that averaging, Cr2 has 3 N (2 at 1.99 and 1 at 2.10 Å); Cr1 has 3 N (1 at 2.02 and 2 at 2.06 Å)."]}, "run_times": {"relaxation_and_ground_state": ["The learned potential PET-OMat, first guess at the structure, which DFT may not use (8 atoms): 10 s on 4 vCPUs (AMD EPYC).", "r²SCAN single point, 15 runs (8 atoms): from 15 s (588 k-points, light settings) to 50 s (588 k-points, spin-polarised, light settings) on 4 vCPUs (Intel Xeon), summing to 7.2 min.", "r²SCAN single point, 16 runs (16 atoms, spin-polarised): from 7 s to 36 s (both of those: 392 k-points, light settings) on 16 vCPUs, summing to 4.5 min.", "r²SCAN relaxation, 8 runs (spin-polarised): from 9 s (8 atoms, 507 k-points, 4 steps) to 83 s (16 atoms, 216 k-points, 7 steps) on 16 vCPUs, summing to 4.9 min.", "r²SCAN single point with band energies (16 atoms, 468 k-points, bands at 237 k-points, spin-polarised): 80 s on 16 vCPUs (Intel Xeon).", "Together these used 3.4 vCPU-hours."]}}